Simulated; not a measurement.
{"formula": "Co2Ni2Pt7", "space_group": "P-1", "property": "plasma frequency and Fermi velocity", "method": {"name": "r²SCAN", "program": "The DFT code and BoltzTraP2 26.3.1", "known_error": "In our tests on 28 metals, its plasma frequencies missed the measured ones by 13% in the median and were mostly too high, most of all in the magnets Fe and FeSn, at 1.7 and 2.6 times the measured."}, "notes": ["BoltzTraP2 interpolated the bands from 16928 irreducible k-points. The sums over the Fermi surface are at 300 K, without spin–orbit coupling. The plasma frequency is Drude's, unscreened. All electrons are taken to have one mean free path λ, which isn't calculated. Correlations that make electrons heavier are left out.", "These are the figures of the magnetic order that is given, and can change much with that order.", "The remaining notes are on the crystal's structure and ground state.", "r²SCAN puts the magnetic metals Cr, Fe and Co too low in energy beside many of their compounds, so one that has been made can seem unstable, most of all where that element is among its competing phases.", "r²SCAN can give a metal moments that are too large, or that the real one lacks, and can choose the wrong order."], "values": {"plasma_frequency_eV": 4.12, "rms_fermi_velocity_1e5_m_per_s": 3.4, "resistivity_times_mean_free_path_1e-16_ohm_m2": 12.1, "lowest_plasma_frequency_eV": 3.73, "highest_plasma_frequency_eV": 4.54, "resistivity_times_mean_free_path_along_best_axis_1e-16_ohm_m2": 10.9, "resistivity_times_mean_free_path_along_worst_axis_1e-16_ohm_m2": 13.2, "spin_polarisation_of_current_percent": 36}, "structure": {"cell": {"a": 4.649, "b": 6.082, "c": 6.085, "alpha": 107.71, "beta": 105.15, "gamma": 98.59}, "sites": [["Co", "2i", 0.36, 0.2772, 0.4567], ["Ni", "2i", 0.4559, 0.0914, 0.8199], ["Pt", "1a", 0, 0, 0], ["Pt", "2i", 0.1103, 0.8319, 0.3745], ["Pt", "2i", 0.1952, 0.6482, 0.7286], ["Pt", "2i", 0.2787, 0.4627, 0.1002]], "relaxed_in": "r²SCAN", "starting_structure": "a calculated one from the Alexandria database"}, "ground_state": {"method": "r²SCAN", "program": "dft", "energy_above_hull_meV_per_atom": 29, "magnetic_order": "ferromagnetic"}, "notes_on_the_results": {"notes": ["The plasma frequency is 4.54 eV at 18° from the normal to the ab plane, 4.04 at 20° from [110] and 3.73 at 21° from a, with a root mean square of 4.12.", "The resistivity times λ is 10.9 × 10⁻¹⁶ Ω m² at 19° from c, 12.5 at 17° from the normal to the ac plane and 13.2 at 18° from a, with a harmonic mean of 12.1.", "The mean plasma frequency is 3.40 eV for the majority spin and 2.33 eV for the minority spin, which add in squares. In these sums the two spins have 0.20 and 0.58 states per eV and atom, with root-mean-square velocities of 5.55 and 2.23 × 10⁵ m/s. With one relaxation time, the current's spin polarisation is 36%, in favour of the majority spin."]}, "run_times": {"this_property": ["r²SCAN single point with band energies, 75 runs (11 atoms, 616 k-points, spin-polarised): from 61 s (bands at 377 k-points) to 3.2 min (bands at 376 k-points) on 16 vCPUs, summing to 2.0 h.", "BoltzTraP2, band interpolation and Boltzmann transport, 3 runs (11 atoms, 17 bands): from 9 s (246 irreducible k-points) to 29 s (1,951 irreducible k-points) on 4 vCPUs (AMD EPYC), summing to 51 s.", "BoltzTraP2, band interpolation and Boltzmann transport, 2 runs (11 atoms, 17 bands): 85 s (5,854 irreducible k-points) and 20 min (16,928 irreducible k-points) on 32 vCPUs.", "Together these used 43 vCPU-hours."]}}